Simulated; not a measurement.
{"formula": "C36H30I2P2Pd", "space_group": "P-1", "property": "refractive index and optical absorption", "method": {"name": "r²SCAN+rVV10 by independent particles, moved to HSE06's gap, without excitons, local fields, phonons or spin–orbit coupling", "program": "dft", "known_error": "In our tests on three crystals of molecules or rare-gas atoms the refractive index was 6 to 9% too high, partly because their relaxed cells are denser than the measured ones."}, "notes": ["If p, d or f levels of I form a band edge, spin–orbit coupling mixes them, which can brighten a weak or forbidden transition, though not one that parity forbids, and can shrink the spread between polarisations.", "The onsets rest on HSE06's gap, which is too narrow in such crystals, and leave out excitons, which lower a real edge and so take back much of that error, or reverse it. In our two tests, that gap lay 0.3 and 0.4 eV above the measured edge of absorption.", "The remaining notes are on the crystal's structure and ground state.", "In a crystal of molecules, the gap in r²SCAN+rVV10 was typically 35 to 45% narrower than by G₀W₀ in our tests.", "With spin–orbit coupling a gap in r²SCAN+rVV10 is usually too narrow, so it needn't be nearer the real one than the gap without."], "caution": "Some of these results are doubtful; see the notes after them.", "values": {"refractive_index_at_long_wavelengths": 1.89, "electronic_permittivity": 3.57, "refractive_index_at_589_nm": 1.96, "refractive_index_at_589_nm_by_polarisation": {"at 47° from c": 1.94, "at 46° from a": 1.97, "at 17° from b": 1.98}, "birefringence_at_long_wavelengths": 0.052, "birefringence_at_589_nm": 0.039, "abbe_number": 15, "onset_of_direct_absorption_at_1_per_μm_eV": 3.19, "onset_above_band_gap_eV": 0.29, "onset_of_direct_absorption_at_10_per_μm_eV": 3.72, "direct_absorption_at_589_nm_per_μm": 0, "efficiency_of_an_ideal_solar_cell_0.5_μm_thick_by_direct_absorption_percent": 2.5}, "structure": {"cell": {"a": 9.355, "b": 9.204, "c": 10.74, "alpha": 70.92, "beta": 87.11, "gamma": 66.23}, "sites": [["Pd", "1a", 0, 0, 0], ["C", "2i", 0.0452, 0.4908, 0.1644], ["C", "2i", 0.0817, 0.8102, 0.3424], ["C", "2i", 0.1112, 0.9516, 0.3275], ["C", "2i", 0.1126, 0.5749, 0.2123], ["C", "2i", 0.1226, 0.6806, 0.4653], ["C", "2i", 0.137, 0.334, 0.1544], ["C", "2i", 0.1792, 0.9648, 0.433], ["C", "2i", 0.1949, 0.2011, 0.766], ["C", "2i", 0.1892, 0.6947, 0.571], ["C", "2i", 0.2172, 0.8372, 0.5548], ["C", "2i", 0.2476, 0.2269, 0.64], ["C", "2i", 0.2734, 0.4967, 0.2527], ["C", "2i", 0.2907, 0.1797, 0.872], ["C", "2i", 0.2968, 0.2569, 0.1944], ["C", "2i", 0.364, 0.3383, 0.245], ["C", "2i", 0.3932, 0.234, 0.6206], ["C", "2i", 0.4339, 0.1916, 0.8519], ["C", "2i", 0.4849, 0.2192, 0.7257], ["P", "2i", -0.0006, 0.794, 0.2007], ["H", "2i", 0.0789, 0.4525, 0.8676], ["H", "2i", 0.0802, 0.0514, 0.2326], ["H", "2i", 0.0809, 0.2743, 0.114], ["H", "2i", 0.1045, 0.5676, 0.478], ["H", "2i", 0.176, 0.241, 0.5569], ["H", "2i", 0.2016, 0.0755, 0.4192], ["H", "2i", 0.2192, 0.5946, 0.6662], ["H", "2i", 0.2529, 0.1529, 0.971], ["H", "2i", 0.2654, 0.8498, 0.6384], ["H", "2i", 0.3288, 0.5603, 0.2887], ["H", "2i", 0.3691, 0.1342, 0.187], ["H", "2i", 0.4341, 0.2526, 0.5227], ["H", "2i", 0.4024, 0.7739, 0.2903], ["H", "2i", 0.4886, 0.2798, 0.2755], ["H", "2i", 0.5058, 0.1788, 0.9342], ["I", "2i", 0.2403, 0.7795, 0.9297]], "relaxed_in": "r²SCAN+rVV10", "starting_structure": "a measured one from the Crystallography Open Database"}, "ground_state": {"method": "r²SCAN+rVV10", "program": "dft", "energy_above_hull_meV_per_atom": 164, "magnetic_order": "none"}, "notes_on_the_results": {"notes": ["Every transition is moved up by 0.78 eV, which makes the least direct gap 2.93 eV, as in HSE06. The band gap in HSE06 is 2.90 eV, and without phonons nothing is absorbed between the two.", "The transition across r²SCAN+rVV10's least direct gap, at Γ, is forbidden or nearly so: its Kane energy 2|p|²/m is under 0.01 eV. The first transition at that point whose mean Kane energy is 1 eV or more lies 1.28 eV higher.", "Some polarisation reaches 1 per μm at 3.17 eV, and at 4.08 eV all of them do, a spread of 0.91 eV. The first polarisation lies at 47° from c and the last at 34° from a, 89° apart. In between, the strongest absorption falls back to 0.00 per μm, at 3.55 eV.", "Up to 10 eV, the mean ε₂, smoothed by 0.1 eV, has peaks of 1.3 at 3.9 eV, 2.1 at 4.6 eV and 6.7 at 5.8 eV.", "Sunlight (AM1.5G) offers 2.4 mA/cm² above the band gap of 2.90 eV, of which a film 500 nm thick on a mirror, with no reflection at its front, absorbs 1.1. With only the radiative loss of a perfect absorber with that gap, a film's efficiency would be 2.5%.", "Spin–orbit coupling, which is left out, narrows the least direct gap by 0.19 eV, and may move the onsets by as much. The Abbe number would be lower, with the edge so near to blue light."]}, "run_times": {"this_property": ["HSE06 single point with band energies (71 atoms, 12 k-points, bands at 6 k-points): 69 s on 32 vCPUs (Intel Xeon).", "r²SCAN+rVV10 single point with independent-particle optics (71 atoms, 3×3×3 k-mesh, 307 bands, k·p interpolation between the k-points): 1.7 min on 16 vCPUs (Intel Xeon).", "r²SCAN+rVV10 single point with independent-particle optics (71 atoms, 3×3×3 k-mesh, 1 k-point for the optics, 99 empty bands): 25 s on 16 vCPUs (AMD EPYC).", "Together these used 71 vCPU-minutes."]}}